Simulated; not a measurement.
{"formula": "Ca3Ti2O7", "space_group": "I4/mmm", "property": "electric field gradients and quadrupole couplings", "method": {"name": "r²SCAN", "program": "dft", "known_error": "In our tests on 74 crystals, 83 quadrupole couplings of various elements lay typically 10% from the measured ones, and within 25% four times in five, though small ones can be far off."}, "notes": ["The gradients are for atoms at rest. Vzz is the tensor's principal value of largest size. A coupling is the size of eQVzz/h, for the isotope's tabulated quadrupole moment Q (Stone, IAEA, INDC(NDS)-0833, 2021). A site's number counts its element's sites in the structure's order.", "The remaining notes are on the crystal's structure and ground state.", "The gap in r²SCAN is typically 20 to 30% too narrow, by our tests."], "structure": {"cell": {"a": 3.842, "c": 19.48}, "sites": [["Ca", "2a", 0, 0, 0], ["Ca", "4e", 0, 0, 0.1851], ["Ti", "4e", 0, 0, 0.3993], ["O", "2b", 0, 0, 0.5], ["O", "4e", 0, 0, 0.3003], ["O", "8g", 0, 0.5, 0.0987]], "relaxed_in": "r²SCAN", "starting_structure": "a guess, made by putting other elements into another crystal's structure, and relaxing or resizing it with learned potentials"}, "values": {"sites": {"Ca1": {"Vzz_1e21_V_per_m2": 0.61, "asymmetry": 0.0, "isotope": "43Ca", "quadrupole_coupling_size_MHz": 0.602, "highest_NQR_line_MHz": 0.129}, "Ca2": {"Vzz_1e21_V_per_m2": -3.8, "asymmetry": 0.0, "isotope": "43Ca", "quadrupole_coupling_size_MHz": 3.75, "highest_NQR_line_MHz": 0.804}, "Ti": {"Vzz_1e21_V_per_m2": -0.33, "asymmetry": 0.0, "Vzz_axis": "along c (towards a neighbouring O)", "isotope": "49Ti", "quadrupole_coupling_size_MHz": 1.97, "highest_NQR_line_MHz": 0.423}, "O1": {"Vzz_1e21_V_per_m2": 0.59, "asymmetry": 0.0, "isotope": "17O", "quadrupole_coupling_size_MHz": 0.366, "highest_NQR_line_MHz": 0.11}, "O2": {"Vzz_1e21_V_per_m2": -1.55, "asymmetry": 0.0, "isotope": "17O", "quadrupole_coupling_size_MHz": 0.96, "highest_NQR_line_MHz": 0.288}, "O3": {"Vzz_1e21_V_per_m2": -0.87, "asymmetry": 0.15, "isotope": "17O", "quadrupole_coupling_size_MHz": 0.537, "highest_NQR_line_MHz": 0.16}}}, "ground_state": {"method": "r²SCAN", "program": "dft", "energy_above_hull_meV_per_atom": 47, "magnetic_order": "none"}, "notes_on_the_results": {"notes": ["The remaining notes are on the crystal's structure and ground state.", "Another structure of this formula, one from the Materials Project in space group Cmc2_1, lies 36 meV per atom below the crystal."]}, "run_times": {"this_property": ["r²SCAN single point with electric field gradients (12 atoms, 256 k-points): 8 s on 4 vCPUs (AMD EPYC)."]}}